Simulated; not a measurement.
{"formula": "GeSe2", "space_group": "P2_1/c", "property": "point defect", "of": {"defect": "Ge on Se's site", "site": ["Se", "4e", 0.174, 0.0223, 0.1927]}, "method": {"name": "HSE06 supercell at one k-point, with the atoms relaxed from where r²SCAN+rVV10 left them after a search in PBEsol, and corrected for its size, with r²SCAN+rVV10's changes of energy in a larger supercell of 192 atoms", "program": "VASP 6.6.1, with our DFT code for the band gap and the permittivities, and pydefect 0.10.1 for the correction", "known_error": "This sort of defect wasn't checked systematically, but donors' levels deeper than 0.1 eV were 0.3 eV from measured ones on average, and anion vacancies' 0.5 eV; it binds localised holes less deeply than our study in r²SCAN, by up to 2 eV in the widest gaps; those tests had no larger supercell and no relaxation in the hybrid."}, "notes": ["Only the nearest neighbours are listed, so longer bonds may be left out. An element's sites are numbered in the order in which the structure lists them.", "The remaining notes are on the crystal's structure and ground state.", "A real form can lie above another if it is made at high pressure or temperature. DFT can also misrank two forms, as r²SCAN puts rutile above anatase, and hcp Co above bcc.", "The gap in r²SCAN+rVV10 is typically 20 to 30% too narrow, by our tests."], "caution": "Some of these results are doubtful; see the notes after them.", "structure": {"cell": {"a": 7.035, "b": 16.937, "c": 11.844, "beta": 90.84}, "sites": [["Ge", "4e", 0.1708, 0.1492, 0.2772], ["Ge", "4e", 0.1592, 0.5005, 0.2994], ["Ge", "4e", 0.342, 0.1537, 0.7216], ["Ge", "4e", 0.326, 0.6903, 0.2269], ["Se", "4e", 0.0824, 0.6605, 0.0948], ["Se", "4e", 0.1585, 0.2449, 0.1334], ["Se", "4e", 0.174, 0.0223, 0.1927], ["Se", "4e", 0.2296, 0.116, 0.9019], ["Se", "4e", 0.2774, 0.0358, 0.6195], ["Se", "4e", 0.326, 0.6775, 0.791], ["Se", "4e", 0.3278, 0.6071, 0.3863], ["Se", "4e", 0.4259, 0.1705, 0.4034]], "relaxed_in": "r²SCAN+rVV10", "starting_structure": "a calculated one from the Materials Project"}, "values": {"host_band_gap_eV": 2.52, "stable_charges": [2, 0, -1, -2], "transition_levels": [{"charges": "+2/0", "above_valence_band_eV": 0.57, "below_conduction_band_eV": 1.95}, {"charges": "0/-1", "above_valence_band_eV": 1.8, "below_conduction_band_eV": 0.72}, {"charges": "-1/-2", "above_valence_band_eV": 1.8, "below_conduction_band_eV": 0.71}]}, "ground_state": {"method": "r²SCAN+rVV10", "program": "our DFT code", "energy_above_hull_meV_per_atom": 9, "magnetic_order": "none"}, "notes_on_the_results": {"notes": ["Charges from +2 to −2 were calculated, in a supercell of 96 atoms whose images lie 13.7 Å apart. There, at one mean-value k-point, away from Γ, VASP relaxed 125 defect structures with PBEsol, and then, with r²SCAN+rVV10, the best at each charge that the defect held. A relaxation stops, often at its first step in the second functional, once it is predicted to gain under 4 meV more in the first or 8 meV in the second, and that gain is counted. One that runs out of steps may have up to 50 meV left. The size correction (after Kumagai and Oba) uses a static permittivity of 5.4 to 9.5 by axis. Each of three sites of Se had its own search through the charges. The numbers here are for the site Se3, on which the defect costs least in PBEsol at a charge of −2. Of the eight sites that Se has, only three were calculated.", "VASP then relaxed the perfect cell and six of the defect's structures in HSE06, on the same lattice but without dispersion forces. The perfect cell's atoms moved by up to 0.03 Å, which gained 0.13 eV, and the defect's structures were given the same moves beforehand. The valence-band top is the perfect cell's highest level, moved by r²SCAN's step from its k-point to the true top. The gap of 2.52 eV is HSE06's by our DFT code on r²SCAN's structure, plus the 0.08 eV by which relaxing widened it at the cell's k-point.", "With r²SCAN+rVV10, VASP also relaxed the states that are stable or nearly so in a larger supercell, of 192 atoms whose images lie 18.3 Å apart, and corrected them likewise. That changed their energies by −0.04 eV at +2, −0.03 eV at +1, −0.04 eV at 0, +0.01 eV at −1 and +0.06 eV at −2. HSE06 wasn't run in that cell, and its energies at those charges are given the same changes.", "As the Fermi level rises through the gap, the defect's charge goes from +2 to 0, then −1, then −2. (+2/0) lies 0.57 eV above the valence-band top and 1.95 eV below the conduction-band bottom. It takes more than one electron at once (negative U), and there the charge +1 lies 0.34 eV higher. (0/−1) lies 1.80 eV above the valence-band top and 0.72 eV below the conduction-band bottom. (−1/−2) lies 1.80 eV above the valence-band top and 0.71 eV below the conduction-band bottom.", "Counting from the valence-band top, the study from r²SCAN+rVV10's energies, in HSE06's gap of 2.44 eV on r²SCAN's structure, has (+2/0) at 0.42 eV; (0/−1) unsettled at 1.48 eV; (−1/−2) at 1.79 eV. That study's energy at a charge of −1 isn't plain r²SCAN's, whose self-interaction tends to spread a carrier. The trapped hole's energy is taken from its orbital, as calculated in the same structure without that carrier.", "At a charge of −2, it has 1 Se at 2.47 Å and 2 Ge at 2.53 Å, where Se had 2 Ge at 2.36 Å, and lies 0.5 Å off the site, and one Se atom has moved 1.3 Å towards the defect's site. At a charge of −1, with one unpaired electron and 80% of the atoms' spin on one Ge and three Se, it has 2 Ge at 2.54 to 2.57 Å and 1 Se at 2.55 Å, where Se had 2 Ge at 2.36 Å, and lies 0.7 Å off the site, and one Se atom has moved 1.0 Å towards the defect's site. At a charge of 0, it has 2 Ge at 2.46 to 2.55 Å and 1 Se at 2.54 Å, where Se had 2 Ge at 2.36 Å, and lies 1.7 Å off the site. At a charge of +2, it has 3 Se at 2.59 to 2.65 Å, where Se had 2 Ge at 2.36 Å (of which 2 Ge are now 3.31 to 3.97 Å away), and lies 1.9 Å off the site, and 2 Se atoms have moved 0.7 to 0.9 Å towards the defect's site.", "The defect's own relaxation in HSE06 gained 0.04 eV at +2, 0.02 eV at +1, 0.04 eV at 0, 0.02 eV at −1 and 0.03 eV at −2. With self-interaction taken out, the study in r²SCAN traps a hole 1.79 eV from the valence-band top, at a charge of −1. Methods can differ by half an eV or more on such a carrier, even on one structure.", "The following capture's numbers are only for information, and aren't settled, since one of its two states isn't counted as stable. At a charge of +2 the defect can capture an electron from the conduction-band bottom, which frees 1.61 eV. The atoms then move, by 13.2 amu^½ Å in mass-weighted distance, and give 0.69 eV to phonons, so the emission peaks at 0.92 eV. Of that relaxation, 0.05 eV is the correction for the cell's size, mostly for the ions' polarisation beyond it. The motion and its forces are only those within the cell. By the forces that set off that motion, the phonons' mean energy is 12 meV, and so the Huang–Rhys factor is 57. That makes the band 0.22 eV wide at half its height in the cold, and 0.45 eV at 300 K. The two states' parabolas cross 0.31 eV up, which is the classical barrier to capture without light. Any error in HSE06's gap passes into these energies. This capture is at the level (+2/+1), 0.91 eV above the valence-band top and 1.61 eV below the conduction-band bottom. That isn't among the levels above, since the state at a charge of +1 misses being stable by 0.34 eV where it comes nearest. In that state, with one unpaired electron and 71% of the atoms' spin on two Se and three Ge, it has 3 Se at 2.53 to 2.90 Å and 1 Ge at 2.69 Å, where Se had 2 Ge at 2.36 Å (of which 1 Ge is now 4.10 Å away), and lies 2.0 Å off the site, and one Ge atom has moved 0.7 Å towards the defect's site.", "The levels on the other sites are only for information, and are from r²SCAN+rVV10's energies in the first supercell, counted from HSE06's valence-band top. On Se8 it costs 0.16 eV more in mid-gap, and has (+2/0) at 0.45 eV; (0/−2) at 1.59 eV. On Se4 it costs 0.34 eV more in mid-gap, and has (+2/0) at 0.86 eV; (0/−1) at 1.63 eV; (−1/−2) at 2.26 eV.", "The charge −1 is stable by only 0.01 eV, which is within this method's error, so it may not be stable at all. HSE06 often makes so wide a gap too narrow, by a few tenths of an eV or, in the widest, by over 2 eV, so levels may lie further from one edge or both than is given, and one just inside the true gap may be missed.", "The remaining notes are on the crystal's structure and ground state.", "The crystal lies 9 meV per atom above another structure of this formula, one from the Materials Project in space group I-42d, whose strongest bonds, judged by their lengths, form a three-dimensional network."]}, "run_times": {"this_property": ["Our DFT code, r²SCAN single point (48 atoms, 8 k-points): 43 s on 4 vCPUs (AMD EPYC 9R45).", "Our DFT code, r²SCAN single point (48 atoms, 36 k-points): 36 s on 16 vCPUs (AMD EPYC).", "Our DFT code, r²SCAN single point with band energies, 4 runs (48 atoms): from 37 s (8 k-points, bands at 10 k-points) to 62 s (8 k-points, bands at 27 k-points) on 16 vCPUs (Intel Xeon), summing to 3.1 min.", "Our DFT code, HSE06 single point with band energies (48 atoms, 4 k-points, bands at 2 k-points): 50 min on 32 vCPUs (AMD EPYC).", "Our DFT code, r²SCAN DFPT Γ-point phonons, permittivity and Born charges with their ground state (48 atoms, 12 k-points, 30-point k-mesh for the density and further k-points of its own for the field's response): 30 min on 16 vCPUs (Intel Xeon).", "pydefect, finite-size charge corrections, 123 runs: 1 to 9 s each on 4 vCPUs, summing to 5.9 min.", "Its runs, timed or not, include those on the perfect crystal, and the semilocal search for the defect's structures."]}}